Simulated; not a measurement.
{"material": "amorphous Ni₆₁Cu₁₆Ca₁₃Ti₁₀", "family": "amorphous metals", "design": {"base": "Ni", "second": "Ca", "second_percent": 13, "third": "Ti", "third_percent": 10, "fourth": "Cu", "fourth_percent": 16}, "nominal_atomic_percent": {"Ca": 13.0, "Cu": 16.0, "Ni": 61.0, "Ti": 10.0}, "method": "One cell of this glass, which learned potentials quenched from the melt and DFT then relaxed. One cell's values scatter about the glass's. So fast a quench leaves more disorder than a real glass has, and the composition may really crystallise or unmix. VASP then calculated the cells in r²SCAN at one k-point, without spin. A cell counts as relaxed if no force is over 0.15 eV/Å. For the moduli, our DFT code relaxed the atoms of this cell further, to a tolerance of 0.01 eV/Å, in r²SCAN at one k-point, at VASP's volume and with spin treated as in VASP. No atom moved by more than 0.04 Å. Our DFT code then relaxed the atoms again under each of six strains, at ±1%. A cell gives no moduli if an atom then moves by over 0.15 Å. One k-point is coarse for a metal, so a finer mesh could move the moduli either way. The moduli are Voigt's averages, an upper bound. Neighbours are counted within the mean of their solid-angle shells, and their means are over the atoms. The mean bond length averages each kind of bond's median. The formation energy is from the elements' crystals and molecules, whose runs had their own cutoff and k-meshes, with no correction.", "check_against_measurements": {"summary": "Against measurements on amorphous metals, this method's mean error, and its root-mean-square error in a change, were: density 3% high and 9% (31 cases); Young's modulus 9% low and 17% (58 cases, and 2 with no value). Over amorphous materials of all sorts, they were 1% high and 2% for 50 bond lengths, and 1% high and 13% for 53 coordination numbers. No formation energy or thermal conductivity was compared. Magnetisations were compared almost only for alloys rich in Fe, Co and Ni. The spins start parallel, so a dilute alloy can keep a moment here and really be no ferromagnet, as Co₄₅Y₅₅ did, with 0.12 T. Moduli for which DFT relaxed the atoms under strain, as here, weren't compared with measurements. In those that were, a learned potential proposed how the atoms shift, which relaxes them less fully, and so gives stiffer values. So this record's method is probably further below measured moduli, on average, than that comparison shows.", "properties": {"density": {"bar": "missed, with an error in a change of 9%, against a bar of 5.5% and 80% for predicting no change", "least_change_taken_as_resolved": "10%"}, "Young's modulus": {"bar": "unchecked", "least_change_taken_as_resolved": "22%"}}}, "atoms_in_the_cell": {"Ca": 13, "Cu": 16, "Ni": 61, "Ti": 10}, "density_g_per_cm3": 6.729, "youngs_modulus_gpa": 86.183, "mean_coordination": 11.6, "mean_bond_length_angstrom": 2.633, "formation_energy_ev_per_atom": -0.055, "bulk_modulus_gpa": 113.465, "shear_modulus_gpa": 31.376, "failures": [], "structure_from_the_learned_potential": {"cubic_cell_side_angstrom": 11.211, "positions_angstrom": {"Ca": [[3.506, 3.816, 8.303], [4.115, 5.398, 5.024], [8.529, 8.574, 8.688], [3.521, 6.538, 11.154], [5.56, 9.085, 1.736], [6.895, 4.115, 6.224], [7.299, 6.192, 11.154], [3.568, 0.022, 6.891], [6.247, 10.474, 4.697], [3.017, 9.974, 9.881], [7.138, 3.014, 0.694], [5.93, 8.021, 6.962], [0.854, 6.414, 6.225]], "Cu": [[8.162, 2.736, 3.69], [7.718, 5.665, 8.332], [4.848, 3.956, 10.737], [3.426, 7.208, 8.039], [5.404, 5.818, 8.948], [4.766, 4.533, 2.003], [4.841, 1.596, 9.843], [2.437, 4.997, 2.74], [3.37, 11.076, 1.435], [1.107, 7.069, 9.008], [5.847, 6.519, 2.743], [5.765, 0.314, 0.425], [1.328, 8.147, 3.925], [5.507, 8.246, 9.71], [7.43, 0.863, 9.748], [3.422, 7.236, 2.953]], "Ni": [[9.922, 3.82, 0.149], [0.509, 1.271, 5.654], [6.392, 3.44, 8.976], [1.578, 10.132, 5.405], [9.63, 1.758, 10.311], [8.637, 3.665, 9.373], [5.837, 1.517, 7.617], [7.435, 7.242, 4.615], [1.086, 3.514, 4.064], [8.945, 6.771, 6.507], [10.295, 7.689, 10.527], [8.725, 0.423, 3.917], [2.706, 3.849, 0.577], [3.386, 9.814, 3.77], [5.804, 2.954, 3.57], [5.757, 10.581, 9.0], [1.253, 10.746, 2.988], [8.717, 8.452, 0.898], [7.141, 9.745, 10.73], [7.288, 4.878, 3.422], [9.075, 1.626, 1.676], [1.561, 1.967, 8.001], [3.205, 8.337, 5.676], [9.593, 4.51, 7.247], [0.714, 4.484, 8.412], [11.197, 5.839, 3.327], [0.359, 3.591, 6.282], [10.042, 7.627, 4.571], [7.221, 1.51, 5.569], [2.558, 1.479, 10.845], [9.54, 11.154, 8.644], [2.522, 2.795, 5.887], [0.068, 1.494, 0.891], [1.183, 8.272, 11.065], [9.494, 2.492, 5.658], [6.715, 1.081, 2.577], [8.633, 9.161, 3.245], [4.49, 0.852, 3.301], [0.525, 0.582, 9.73], [4.415, 2.183, 1.285], [5.126, 8.042, 4.363], [3.494, 3.052, 3.663], [8.185, 1.981, 7.728], [2.46, 0.985, 4.391], [0.919, 5.478, 10.83], [0.094, 9.423, 9.238], [0.499, 10.95, 7.445], [8.493, 9.156, 5.749], [10.611, 8.918, 6.819], [1.724, 8.84, 7.442], [0.929, 10.537, 0.6], [0.501, 3.992, 1.687], [7.374, 10.905, 7.326], [9.474, 4.238, 2.439], [10.215, 10.801, 2.222], [9.449, 0.178, 6.271], [4.783, 2.116, 5.516], [2.345, 8.945, 1.738], [10.186, 6.089, 1.007], [7.938, 10.676, 1.523], [1.352, 6.713, 1.628]], "Ti": [[10.7, 1.887, 3.46], [10.971, 8.503, 1.922], [9.651, 4.821, 4.813], [10.112, 5.548, 9.474], [9.745, 10.602, 11.002], [10.603, 10.095, 4.627], [8.714, 6.707, 2.751], [10.497, 2.152, 7.96], [0.828, 3.064, 10.372], [2.091, 1.996, 2.069]]}}, "structure_relaxed_by_dft": {"cubic_cell_side_angstrom": 11.136, "positions_angstrom": {"Ca": [[3.475, 3.812, 8.22], [4.006, 5.375, 5.021], [8.462, 8.484, 8.614], [3.481, 6.505, 11.084], [5.56, 9.029, 1.728], [6.812, 4.117, 6.152], [7.208, 6.153, 11.075], [3.515, 0.019, 6.955], [6.158, 10.43, 4.692], [2.984, 9.873, 9.811], [7.104, 3.012, 0.659], [5.877, 7.962, 6.936], [0.836, 6.349, 6.223]], "Cu": [[8.087, 2.739, 3.662], [7.654, 5.606, 8.269], [4.801, 3.943, 10.652], [3.417, 7.135, 7.981], [5.358, 5.777, 8.887], [4.738, 4.498, 1.966], [4.797, 1.592, 9.771], [2.441, 4.992, 2.687], [3.381, 10.967, 1.381], [1.124, 7.024, 8.995], [5.759, 6.473, 2.745], [5.745, 0.301, 0.393], [1.307, 8.068, 3.932], [5.437, 8.186, 9.631], [7.375, 0.868, 9.664], [3.394, 7.213, 2.965]], "Ni": [[9.883, 3.793, 0.139], [0.551, 1.229, 5.512], [6.326, 3.419, 8.899], [1.597, 10.006, 5.401], [9.57, 1.706, 10.25], [8.579, 3.606, 9.292], [5.789, 1.483, 7.564], [7.378, 7.212, 4.606], [1.11, 3.572, 4.062], [8.878, 6.704, 6.446], [10.221, 7.581, 10.41], [8.667, 0.434, 3.885], [2.685, 3.787, 0.596], [3.405, 9.701, 3.778], [5.754, 2.918, 3.511], [5.685, 10.522, 8.952], [1.279, 10.702, 3.063], [8.675, 8.367, 0.848], [7.093, 9.644, 10.624], [7.203, 4.863, 3.407], [9.012, 1.632, 1.679], [1.541, 1.982, 7.939], [3.178, 8.207, 5.654], [9.537, 4.467, 7.194], [0.698, 4.461, 8.367], [11.131, 5.805, 3.316], [0.37, 3.535, 6.24], [9.999, 7.597, 4.528], [7.15, 1.518, 5.515], [2.568, 1.467, 10.785], [9.457, 11.055, 8.579], [2.517, 2.749, 5.84], [0.064, 1.564, 0.886], [1.08, 8.359, 11.028], [9.414, 2.48, 5.601], [6.714, 1.063, 2.53], [8.564, 9.122, 3.213], [4.498, 0.799, 3.187], [0.569, 0.555, 9.642], [4.424, 2.164, 1.263], [5.112, 7.989, 4.367], [3.465, 3.027, 3.636], [8.116, 1.962, 7.635], [2.629, 0.892, 4.445], [0.88, 5.439, 10.761], [0.046, 9.321, 9.102], [0.475, 10.879, 7.365], [8.411, 9.104, 5.718], [10.53, 8.85, 6.723], [1.709, 8.761, 7.414], [1.005, 10.589, 0.691], [0.494, 3.976, 1.698], [7.305, 10.81, 7.285], [9.372, 4.242, 2.404], [10.196, 10.775, 2.227], [9.382, 0.178, 6.231], [4.737, 2.043, 5.453], [2.309, 8.895, 1.771], [10.096, 6.075, 1.025], [7.95, 10.602, 1.437], [1.327, 6.703, 1.609]], "Ti": [[10.632, 1.987, 3.443], [10.862, 8.467, 1.954], [9.563, 4.823, 4.783], [10.008, 5.485, 9.408], [9.792, 10.51, 10.929], [10.537, 10.068, 4.597], [8.624, 6.694, 2.747], [10.419, 2.082, 7.894], [0.838, 3.042, 10.288], [2.083, 1.928, 2.081]]}}, "run_times": ["tight r²SCAN relaxation in our DFT code, 6 runs (100 atoms): 28 to 50 s each on 16 vCPUs (AMD EPYC, Intel Xeon).", "r²SCAN relaxations in our DFT code at a strain of each sign, 27 runs (100 atoms): 57 to 224 s each on 16 vCPUs (AMD EPYC, Intel Xeon)."]}